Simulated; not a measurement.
{"formula": "FeCo", "space_group": "Imma", "property": "magnetocrystalline anisotropy and orbital moments", "method": {"name": "r²SCAN with spin–orbit coupling, in the projected form, by second variation, summed by tetrahedra", "program": "dft", "known_error": "On 20 ferromagnetic metals in our tests, given their measured structures and orders, it had the measured easy direction for 16 and the anisotropy constant within a factor of two for 10, but another order can reverse its sign. r²SCAN has no unique form for spins that can tilt. On 60 random magnets with small cells, in the DFT code but with smearing, older PAW data and coarser k-meshes, the spin–orbit part in its multicollinear form, which we trust less, differed from the projected form's by a median of 21%, and had the other sign for 6. In the projected form, second variation came within 10% of self-consistent runs for 56 of the 58 of those that had both."}, "notes": ["The anisotropy field is 2K/M, the magnetic hardness is √(K/μ₀M²), and the bound on the energy product is for a coercivity as large as that field.", "The anisotropy is for 0 K, and includes the dipolar energy. We haven't tested the orbital moments against measurements.", "The remaining notes are on the crystal's structure and ground state.", "r²SCAN puts the magnetic metals Cr, Fe and Co too low in energy beside many of their compounds, so one that has been made can seem unstable, most of all where that element is among its competing phases.", "r²SCAN can give a metal moments that are too large, or that the real one lacks, and can choose the wrong order."], "caution": "Some of these results are doubtful; see the notes after them.", "structure": {"cell": {"a": 2.826, "b": 4.009, "c": 8.038}, "sites": [["Fe", "4e", 0, 0.25, 0.1222], ["Co", "4e", 0, 0.25, 0.6254]], "relaxed_in": "r²SCAN", "starting_structure": "a calculated one from the Alexandria database"}, "values": {"anisotropy_constant_MJ_per_m3": 0.11, "anisotropy_energy_meV_per_magnetic_atom": 0.0079, "easy_axis": "a", "hard_axis": "c", "direction_is_clear_of_the_k_point_error": true, "anisotropy_field_T": 0.12, "magnetic_hardness_parameter": 0.15, "bound_on_the_energy_product_kJ_per_m3": 213, "spin_magnetisation_T": 2.43, "orbital_moments_μB": {"spins along a": {"Fe": 0.054, "Co": 0.071}, "spins along b": {"Fe": 0.055, "Co": 0.07}}}, "measured": ["Measured on Fe0.5Co0.5 (alloy): magnetic anisotropy constant -0.0068 MJ/m³ (293 K, K1).", "Measured on FeCo (phase not stated): saturation magnetisation 2.4 T (298 K).", "Measured on CoFe (phase not stated): saturation magnetisation 2.45 T (nominal 50% Co binary alloy).", "Measured on FeCo (phase not stated): saturation magnetisation 2.45 T (Permendur, nominal 50% Co)."], "ground_state": {"method": "r²SCAN", "program": "dft", "energy_above_hull_meV_per_atom": 54, "magnetic_order": "ferromagnetic"}, "notes_on_the_results": {"notes": ["Spin–orbit coupling is added to the collinear state by second variation. In r²SCAN the spin moments within atomic spheres are Fe 2.99, Co 2.00 μB. The magnetic atoms are taken to be those of Fe and Co.", "The easiest direction is a. Spins along b cost 0.0079 meV per magnetic atom more, and along c, the hardest, 0.0350. The barrier between the first two is K = 0.112 MJ/m³, to within about 0.028 from the k-points and how they are summed.", "In meV per magnetic atom, the energy along b less that along a is made of +0.0049 from spin–orbit coupling in second variation with smearing, +0.0013 from removing the smearing and +0.0018 from the dipolar fields between the atoms (without a sample's shape). Half the change in each element's spin–orbit energy is Fe −0.0165, Co +0.0208. That splits what two elements cause together equally between them, and would add up to the first part if second order were exact.", "Orbital moments are means over a site's atoms, projected on orthogonalised (Löwdin) atomic orbitals, in second variation, and positive where parallel to the atom's spin.", "The elements' parts nearly cancel, so second variation may be far off a self-consistent result.", "The dipolar part is summed over the spin density of the run without spin–orbit coupling. It leaves out each atom's field on itself, taking an atom to be all the points that lie nearest to it. With touching spheres as the atoms, it would be +0.0017 meV per magnetic atom, in place of +0.0018.", "In its projected form, r²SCAN sees the spin density only along the direction that is being tested, so a tilt of the spins away from that direction has no exchange field.", "The finest k-mesh has 8,192 points. The directions' energies are summed on it by tetrahedra, which have no smearing but converge more slowly with the k-mesh. The density, the spin and orbital moments and the elements' shares have a Gaussian smearing of 0.1 eV. The PAW data and the cutoff, of 561 eV, are the defaults of the DFT code.", "The remaining notes are on the crystal's structure and ground state.", "The crystal lies 54 meV per atom above another structure of this formula, a measured one (COD 9004229) in space group Pm-3m."]}, "run_times": {"this_property": ["r²SCAN single point (4 atoms, 1,024 k-points, spin-polarised): 14 s on 4 vCPUs (Intel Xeon).", "NumPy and SciPy, dipolar sum over the spin density: 2 s on 4 vCPUs (Intel Xeon).", "r²SCAN single point with force-theorem magnetic anisotropy, continued from the converged state (4 atoms, 1,024 k-points, 8,192-point k-mesh for the non-self-consistent bands, spin-polarised): 2.7 min on 4 vCPUs (Intel Xeon).", "Together these used 12 vCPU-minutes."]}}